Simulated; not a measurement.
{"title": "A matched pair for the selective deposition of La₂O₃: LaCp₃, with SiMe₃(NMe₂) as the inhibitor, on TiN(100) and on SiO₂", "precursor": "LaCp₃ [tris(cyclopentadienyl)lanthanum]", "inhibitor": "SiMe₃(NMe₂) [(dimethylamino)trimethylsilane]", "co-reactant": "H₂O [water]", "series": ["Selective deposition: each precursor, after SiMe₃(NMe₂) [(dimethylamino)trimethylsilane], on two surfaces. The first is bare TiN(100), and the second is amorphous SiO₂ with 4.1 OH per nm²"], "method": "Plane-wave PAW DFT, on periodic slabs. Learned potentials quenched any glass and proposed the poses and paths, and r²SCAN+rVV10 refined the lowest, so it gives the structures, bond lengths and charges. The other functionals' energies are single points on those structures, with hybrids only where the slab has a gap. A lower pose or path may exist, and only a few sorts of first reaction were searched. On a layer those were up to three sorts at what is left of the surface, and one attack on the inhibitor.", "known_errors": "Such calculations failed our test of whether they predict a measured selectivity. A kinetic rule, which we fixed beforehand, turned their energies into a call of growth on one surface, on the other, or with no selectivity. It was right for 22 of 50 published cases (44%), where always saying “no selectivity” is right for 25. Of the 25 selective cases it got 6 and had 3 backwards, and it called 9 of the other 25 selective. Where all the functionals agreed it was right for 19 of 38. On 24 further cases it got 11, as does that same guess. This tests the slabs, the energies and that rule together, and says nothing of any one energy's accuracy. The simpler comparisons of rates that are given here weren't tested themselves, and neither they nor the methods' agreement should be read as a forecast of whether or where a film grows. Each surface is one small, ideal patch, which is taken to stay as it is. A rate is that of the most reactive site that was found, however scarce, so a face with few such sites can seem as reactive as one with many. Steps, grain boundaries, dirt, later reactions, the precursor's decomposition in the gas and the growth of nuclei are left out, so a ratio of first steps' rates isn't a film's selectivity. This method's transition states missed our check against measurements: r²SCAN+rVV10 put 18 of 19, mostly of small molecules on silicon and metals, lower against the gas than experiments do, and was off by 0.38 eV on average (76% of their mean size, or 3.7 decades in a rate at 250 °C), and rev-vdW-DF2 by 0.30 eV (59%). A second check judged r²SCAN+rVV10's mean errors by pass marks that we fixed beforehand. Its measurements are mostly of small molecules, and its desorptions mostly of weakly bound ones, near 200 K. The 55 free-energy barriers to desorption from metals were 22% off, mostly too high, which passes, but is no better than guessing one value for all (rev-vdW-DF2 was 30% off, mostly too low, and misses). Without Au and Ag r²SCAN+rVV10's error is 32%, which would miss. The 31 on bare oxides and graphite were 18% off, which passes (rev-vdW-DF2 was 29% off, and misses). The 20 prefactors of desorption were 1.5 decades off, mostly too high, which only just passes, but is no better than guessing one value for all. The 16 free-energy barriers to a first reaction on metals were 26% off, mostly too low, which misses (rev-vdW-DF2 was 26% off, mostly too low, and misses). The 14 free-energy barriers to a layer's decomposition on metals were 51% off, mostly too high, which misses, and is no better than guessing one value for all (rev-vdW-DF2 was 50% off, and misses). The worst was four times too high, in a perfect layer that left its fragments no free site, and 3 more layers gave no value. The 10 chances that a precursor reacts at a collision were 4.2 decades off, too high in 8, which misses, and is no better than guessing one value for all (rev-vdW-DF2 was 4.0 decades off, too high in 8, and misses). About half of those references are our estimates from the dose that saturates a face, whereas the calculation is for its best site. The 12 chances that H₂ or CH₄ reacts at a collision with a metal were 1.6 decades off, too high in 12, which passes (rev-vdW-DF2 was 1.0 decades off, too high in 10, and passes). The 43 full layers' densities were 27% off, which misses. On metals the outcome was right for 42 of 43 molecules that react on heating, and 18 of 27 that leave whole, which misses. Another 5 of its slowest cases hadn't ended. No rate was checked for a precursor of Mo, Ru or Hf, on a native oxide, or for any precursor on a layer. The SiO₂ slab isn't in its lowest form. The values here count from the slab as it was prepared, unless they say otherwise.", "definitions": "Energies are electronic ones, in eV, with no zero-point term. A binding energy, a top and a reaction energy count from the surface and the molecule apart, and are negative where they lie lower. A reaction's top is its highest saddle, or what stands in for one, and its products may lie higher still. Its barrier is that top above the whole molecule's bound state, as it's given. No barrier was searched between that state and the gas or a path's start, so the desorption barrier is taken as the binding's size. A reaction's values are those of the site where its path was followed, and its product may lie lower at another. A table of the fastest reaction's rates takes each method's own fastest at each temperature. But on a layer each reaction's way in from the gas was followed too, and gives the top where it's the harder step. A layer's loss counts from the intact layer, with any co-reactant apart. It's that of one of the better-held molecules, so a weaker one may go sooner, and the last ones later. A method that has no value for it is given r²SCAN+rVV10's in the fates. Those and the uptakes are a freshly dosed layer's, before any co-reactant. A star marks what is bound to the surface, and ·H a molecule or ligand that has taken up a hydrogen.", "rates": {"about": "Rates are by transition-state theory, from each named method's energies on r²SCAN+rVV10's structures, with a value for each temperature. The spread is the range of the methods' logarithms. rev-vdW-DF2 and optB88-vdW are close kin, so their agreement shows little. Gases are ideal, with their translation, rigid rotation, symmetry number and spin. Calculated vibrations are r²SCAN+rVV10's harmonic ones, of the whole molecule and of the surface's light atoms that it engages. A small imaginary one counts as real, and any under 50 cm⁻¹ is raised to that. Estimated vibrations come from a rule of ours, which turns a gas's rigid motions into soft vibrations and is fitted to calculated ones, so their prefactors are only typical ones. On 919 calculated states, most of them outside that fit, it misses the free energy's thermal part by 12% on average (about 13-fold in a rate at 280 °C), and by far more with bulky ligands, so it's shifted to match a like calculated state where there is one. For a bulky precursor that is bonded or reacting on an insulator's layer, that shift instead comes from fits of ours to how tightly its structure is held, made on about 4,000 calculated states. With each face left out in turn, they miss those states' thermal part by 5% on average (about threefold in a rate at 250 °C). They're less sure in the most crowded states, and at a top that is no saddle. Every site is taken to cover 0.2 nm², to match the calculated one, to ignore its neighbours and to trap each molecule that strikes it while it's empty. Desorption follows from that by detailed balance. “At once” marks a constant over kT/h, about 10¹³ s⁻¹, where this theory fails and no spread is given. A reaction's rate is how fast an unreacted site is converted for good, if that were its only reaction. A product can fall back until its by-product leaves, or until a further step uses it up, which is assumed to take a second. Only the time that a site spends unreacted is counted, so a rate can exceed that step's. A layer's group that leaves as a molecule counts as lost only once it's in the gas. An H atom that splits off an arriving molecule on a metal is assumed not to return. The rate includes the wait for a molecule, so it can't exceed the collisions, and methods that all reach that limit may still differ on the barrier. Tunnelling, other conformers and a weakly bound molecule's free gliding are left out, so the spread isn't the whole error. These are single steps on an ideal face, and not rates of growth.", "celsius": [150, 250, 350], "pressures_Pa": {"precursor": 10, "inhibitor": 100, "co-reactant": 100}}, "surfaces": {"TiN(100)": {"is": "bare TiN(100)", "work_function_eV": {"r²SCAN+rVV10": 2.79}}, "SiO₂": {"is": "amorphous SiO₂ with 4.1 OH per nm²", "note": "This is one patch of 1.5 nm² of one glass, whose sites differ from each other and from other patches'. It has strained small rings, and hollows about 5 Å deep.", "slab's_band_edges_from_the_vacuum_eV": {"r²SCAN+rVV10": {"highest_filled": -8.15, "lowest_empty": -1.93}, "HSE06-D3(BJ)": {"highest_filled": -9.09, "lowest_empty": -1.75}}}}, "precursor_on_the_clean_surfaces": {"TiN(100)": {"cell": "1.16 nm², 104 atoms before the gas, 3×3 k-points and 510 eV", "whole_molecule": {"held_by": "1 bond between its La and the face's N", "shortest_distances_Å": {"its La to the face's N": 3.14}, "bader_charge_of_the_bound_molecule_e": -0.13, "binding_energy_eV": {"r²SCAN+rVV10": -1.31, "rev-vdW-DF2": -1.02, "optB88-vdW": -1.3, "spread": "0.29 eV (22%)"}, "vibrations": "calculated", "desorption": {"log10_prefactor_per_second_at_250_C": 18.5, "log10_rate_constant_per_second": {"r²SCAN+rVV10": [4.1, 6.9, 8.7], "rev-vdW-DF2": [7.6, 9.7, 11.1], "optB88-vdW": [4.2, 7.0, 8.8], "spread": [3.5, 2.8, 2.4]}}}, "fastest_reaction_by_r²SCAN+rVV10_at_250_C": {"equation": "LaCp₃ → C₁₅H₁₄La* + H*, by C–H scission, on the face's metal atoms", "doubts": ["Some of these results are doubtful; see the notes after them."], "sort": "scission of one of its C–H bonds on the face's metal atoms", "lengths_at_its_top_Å": {"C–H, parting": 1.46}, "bader_charge_of_the_gas's_atoms_at_its_end_e": -1.18, "reaction_energy_eV": {"r²SCAN+rVV10": -1.32, "rev-vdW-DF2": -0.83, "optB88-vdW": -1.23, "spread": "0.49 eV (37%)"}, "vibrations": "calculated", "log10_prefactor_per_second_at_250_C": 13.6, "notes_on_the_results": {"doubts": ["By r²SCAN+rVV10 at 250 °C its H could return within a second, so its rate holds only if that H is carried off."]}}, "other_reactions": [{"equation": "LaCp₃ → La(C₅H₅)₂* + C₅H₅*", "doubts": ["Some of these results are doubtful; see the notes after them."], "r²SCAN+rVV10": {"reaction_energy_eV": -1.05}, "notes_on_the_results": {"doubts": ["At 250 °C its product mostly falls back.", "On its path the molecule comes near its periodic image, so the values include that contact."]}}, {"equation": "LaCp₃ → C₁₅H₁₄La* + H*, by C–H scission, with the H going to the face's N", "r²SCAN+rVV10": {"reaction_energy_eV": -0.58}, "notes_on_the_results": {"doubts": ["At 250 °C its product mostly falls back."]}}]}, "SiO₂": {"cell": "1.45 nm², 101 atoms before the gas, 1×1 k-points and 540 eV", "whole_molecule": {"held_by": "1 bond between its La and the face's O", "shortest_distances_Å": {"its La to the face's O": 2.76}, "its_most_stretched_bond": "La–C, by 4%", "bader_charge_of_the_bound_molecule_e": 0.05, "binding_energy_eV": {"r²SCAN+rVV10": -1.51, "rev-vdW-DF2": -1.4, "optB88-vdW": -1.75, "HSE06-D3(BJ)": -1.61, "ωB97M-V": -1.59, "spread": "0.35 eV (23%)"}, "vibrations": "calculated", "desorption": {"log10_prefactor_per_second_at_250_C": 18.0, "log10_rate_constant_per_second": {"r²SCAN+rVV10": [1.3, 4.5, 6.7], "rev-vdW-DF2": [2.6, 5.6, 7.6], "optB88-vdW": [-1.6, 2.2, 4.7], "HSE06-D3(BJ)": [0.2, 3.6, 5.9], "ωB97M-V": [0.4, 3.8, 6.0], "spread": [4.2, 3.4, 2.9]}}}, "fastest_reaction_by_r²SCAN+rVV10_at_250_C": {"equation": "O–H* + LaCp₃ → O–La(C₅H₅)₂* + CpH", "sort": "exchange of its C₅H₅ with the face's O–H", "lengths_at_its_top_Å": {"O–H, parting": 1.26, "H–C, forming": 1.37, "La–O, forming": 2.61}, "reaction_energy_with_the_by_product_in_the_gas_eV": {"r²SCAN+rVV10": -0.9, "rev-vdW-DF2": -0.87, "optB88-vdW": -1.18, "HSE06-D3(BJ)": -1.02, "ωB97M-V": -1.01, "spread": "0.31 eV (34%)"}, "desorption_barrier_of_the_by_product_eV": {"r²SCAN+rVV10": 0.67, "rev-vdW-DF2": 0.58, "optB88-vdW": 0.74, "HSE06-D3(BJ)": 0.63, "ωB97M-V": 0.71, "spread": "0.16 eV (24%)"}, "vibrations": "calculated", "log10_prefactor_per_second_at_250_C": 12.5}}}, "inhibitor_on_the_clean_surfaces": {"TiN(100)": {"cell": "1.16 nm², 104 atoms before the gas, 3×3 k-points and 510 eV", "whole_molecule": {"held_by": "1 bond between its N and the face's Ti", "shortest_distances_Å": {"its N to the face's Ti": 2.53}, "its_most_stretched_bond": "Si–N, by 3%", "bader_charge_of_the_bound_molecule_e": -0.07, "binding_energy_eV": {"r²SCAN+rVV10": -1.21, "rev-vdW-DF2": -0.98, "optB88-vdW": -1.16, "spread": "0.23 eV (19%)"}, "vibrations": "calculated", "desorption": {"log10_prefactor_per_second_at_250_C": 19.3, "log10_rate_constant_per_second": {"r²SCAN+rVV10": [6.1, 8.7, 10.4], "rev-vdW-DF2": [8.9, 10.9, 12.2], "optB88-vdW": [6.8, 9.2, 10.8], "spread": [2.8, 2.2, 1.8]}}}, "fastest_reaction_by_r²SCAN+rVV10_at_250_C": {"equation": "SiMe₃(NMe₂) → C₅H₁₄NSi* + H*, by C–H scission, on the face's metal atoms", "doubts": ["Some of these results are doubtful; see the notes after them."], "sort": "scission of one of its C–H bonds on the face's metal atoms", "lengths_at_its_top_Å": {"C–H, parting": 1.67}, "bader_charge_of_the_gas's_atoms_at_its_end_e": -1.1, "vibrations": "calculated", "log10_prefactor_per_second_at_250_C": 12.3, "notes_on_the_results": {"doubts": ["By r²SCAN+rVV10 at 250 °C its H could return within a second, so its rate holds only if that H is carried off."]}}, "other_reactions": [{"equation": "SiMe₃(NMe₂) → C₅H₁₄NSi* + H*, by C–H scission, with the H going to the face's N", "notes_on_the_results": {"doubts": ["At 250 °C its product mostly falls back."]}}, {"equation": "SiMe₃(NMe₂) → SiMe₃* + NMe₂*", "notes_on_the_results": {"doubts": ["At 250 °C its product mostly falls back."]}}]}, "SiO₂": {"cell": "1.45 nm², 101 atoms before the gas, 1×1 k-points and 540 eV", "whole_molecule": {"held_by": "1 hydrogen bond between its N and the face's H", "shortest_distances_Å": {"its N to the face's H": 1.61}, "its_most_stretched_bond": "Si–N, by 3%", "bader_charge_of_the_bound_molecule_e": 0.12, "binding_energy_eV": {"r²SCAN+rVV10": -1.08, "rev-vdW-DF2": -1.06, "optB88-vdW": -1.3, "HSE06-D3(BJ)": -1.18, "ωB97M-V": -1.06, "spread": "0.24 eV (22%)"}, "vibrations": "calculated", "desorption": {"log10_prefactor_per_second_at_250_C": 18.4, "log10_rate_constant_per_second": {"r²SCAN+rVV10": [6.5, 8.8, 10.3], "rev-vdW-DF2": [6.8, 9.0, 10.5], "optB88-vdW": [4.0, 6.7, 8.6], "HSE06-D3(BJ)": [5.4, 7.9, 9.6], "ωB97M-V": [6.9, 9.1, 10.6], "spread": [2.9, 2.4, 2.0]}}}, "fastest_reaction_by_r²SCAN+rVV10_at_250_C": {"equation": "O–H* + SiMe₃(NMe₂) → O–SiMe₃* + HNMe₂", "doubts": ["Some of these results are doubtful; see the notes after them."], "sort": "exchange of its NMe₂ with the face's O–H", "lengths_at_its_top_Å": {"O–H, parting": 2.16, "H–N, forming": 1.02, "Si–O, forming": 1.93}, "reaction_energy_with_the_by_product_in_the_gas_eV": {"r²SCAN+rVV10": -0.99, "rev-vdW-DF2": -0.92, "optB88-vdW": -1.02, "HSE06-D3(BJ)": -1.01, "ωB97M-V": -1.0, "spread": "0.10 eV (10%)"}, "desorption_barrier_of_the_by_product_eV": {"r²SCAN+rVV10": 0.51, "rev-vdW-DF2": 0.47, "optB88-vdW": 0.66, "HSE06-D3(BJ)": 0.54, "ωB97M-V": 0.54, "spread": "0.19 eV (37%)"}, "vibrations": "calculated", "log10_prefactor_per_second_at_250_C": 12.1, "notes_on_the_results": {"doubts": ["An approximate top stands in for its transition state, so its rate is rough.", "Its top is a saddle that a separate search of ours found, and wasn't converged again here."]}}}}, "inhibitor_layers": {"TiN(100)": {"form": "a layer of SiC₅H₁₄N from SiMe₃(NMe₂), held by C–Ti and N–Ti bonds (SiMe₃(NMe₂) → SiC₅H₁₄N* + ½ H₂)", "doubts": ["Some of these results are doubtful; see the notes after them."], "molecules_in_the_cell": 4, "molecules_per_nm2": 2.2, "height_Å": 5.5, "bonds_to_the_face": {"C–Ti": {"for_each_molecule": 1.0, "mean_Å": 2.22}, "N–Ti": {"for_each_molecule": 1.0, "mean_Å": 2.41}}, "share_of_the_face_hidden_from_above": 0.92, "widest_opening_from_above_Å": 1.5, "widest_opening_with_one_missing_Å": 5.3, "energy_of_adding_the_first_eV": {"r²SCAN+rVV10": -0.99, "rev-vdW-DF2": -0.67, "optB88-vdW": -0.88, "spread": "0.32 eV (32%)"}, "notes_on_the_results": {"doubts": ["By r²SCAN+rVV10 this form wouldn't be taken up in 100 s at 100 Pa and then stay for a second, between 100 and 300 °C, so the layer may not form.", "The program warned of the cell with 1 molecule (density in vacuum).", "The program warned of the cell with 2 molecules (density in vacuum).", "The program warned of the cell with 3 molecules (density in vacuum).", "The program warned of the cell with 4 molecules (density in vacuum).", "The program warned of the cell with 5 molecules (density in vacuum).", "The program warned of the layer with a hole (density in vacuum)."]}}, "SiO₂": {"form": "a layer of SiC₃H₉ from SiMe₃(NMe₂), held by Si–O bonds, in place of some of the face's H (SiMe₃(NMe₂) + H* → SiC₃H₉* + C₂H₇N)", "molecules_in_the_cell": 4, "molecules_per_nm2": 2.8, "height_Å": 3.1, "bonds_to_the_face": {"Si–O": {"for_each_molecule": 1.0, "mean_Å": 1.67}}, "share_of_the_face_hidden_from_above": 0.79, "widest_opening_from_above_Å": 3.2, "widest_opening_with_one_missing_Å": 5.1, "face's_protons_left_in_the_cell": {"O–H": 2}, "energy_of_adding_the_first_eV": {"r²SCAN+rVV10": -1.06, "rev-vdW-DF2": -0.97, "optB88-vdW": -1.11, "HSE06-D3(BJ)": -1.12, "ωB97M-V": -1.06, "spread": "0.15 eV (14%)"}, "loss_by_heat": {"equation": "C₃H₉OSi* + H* → C₃H₁₀OSi", "doubts": ["Some of these results are doubtful; see the notes after them."], "reaction_energy_with_the_by_product_in_the_gas_eV": {"r²SCAN+rVV10": 2.16, "rev-vdW-DF2": 1.95, "optB88-vdW": 2.21, "HSE06-D3(BJ)": 2.31, "ωB97M-V": 2.17, "spread": "0.36 eV (17%)"}, "vibrations": "calculated and estimated", "log10_rate_per_molecule_per_second": {"r²SCAN+rVV10": [-5.6, -1.4, 1.1], "rev-vdW-DF2": [-3.7, -0.4, 1.9], "optB88-vdW": [-6.0, -1.5, 1.2], "HSE06-D3(BJ)": [-7.2, -2.5, 0.2], "ωB97M-V": [-5.7, -1.7, 0.8], "spread": [3.5, 2.1, 1.7]}, "notes_on_the_results": {"doubts": ["Its top has no imaginary vibration among the atoms that were moved, so it's very flat, or needs more of the face to move.", "A path with a saddle 0.28 eV lower was passed over, for its poorer product or its other stages.", "The step C₃H₉OSi* + H* → C₃H₁₀OSi uses up a cell's 2 remaining acidic H, so by itself it can take at most 2 of its 4 molecules, and only thins the layer.", "The layer is crowded, in that its weakest molecule gains 0.4 eV less than a lone one in r²SCAN+rVV10. Any one molecule's loss can relieve that, so a fast loss may only thin the layer."]}}, "loss_by_H₂O": {"equation": "C₃H₉Si* + H₂O → C₃H₁₀OSi + H*", "doubts": ["Some of these results are doubtful; see the notes after them."], "reaction_energy_with_the_by_product_in_the_gas_eV": {"rev-vdW-DF2": 0.29, "optB88-vdW": 0.51, "HSE06-D3(BJ)": 0.46, "ωB97M-V": 0.45}, "vibrations": "calculated", "log10_rate_per_molecule_per_second": {"rev-vdW-DF2": [-12.5, -9.8], "HSE06-D3(BJ)": [-14.0, -11.0, -9.0], "ωB97M-V": [-13.4, -10.5, -8.6]}, "notes_on_the_results": {"doubts": ["The layer is crowded, in that its weakest molecule gains 0.4 eV less than a lone one in r²SCAN+rVV10. Any one molecule's loss can relieve that, so a fast loss may only thin the layer."]}}}}, "precursor_on_a_full_layer": {"TiN(100)": "It wasn't calculated, since this layer isn't shown to stay at any of these temperatures, by any of the methods.", "SiO₂": {"note": "These take the layer as given, though r²SCAN+rVV10 doesn't show it to stay at 350 °C.", "cell": "1.45 nm², with 149 atoms in the slab and its layer, 1×1 k-points and a cutoff of 540 eV", "whole_molecule": {"held_by": "no bond or hydrogen bond, going by distances", "shortest_distances_Å": {"its La to an inhibitor's H": 2.74}, "height_of_its_La_above_the_undisturbed_layer's_highest_heavy_atom_Å": 1.7, "bader_charge_of_the_bound_molecule_e": 0.01, "binding_energy_eV": {"r²SCAN+rVV10": -0.86, "rev-vdW-DF2": -0.75, "optB88-vdW": -1.1, "HSE06-D3(BJ)": -0.94, "ωB97M-V": -0.99, "spread": "0.35 eV (41%)"}, "vibrations": "estimated", "desorption": {"log10_prefactor_per_second_at_250_C": 17.6, "log10_rate_constant_per_second": {"r²SCAN+rVV10": [8.6, 10.3, 11.5], "rev-vdW-DF2": [10.0, 11.5, 12.4], "optB88-vdW": [5.8, 8.0, 9.6], "HSE06-D3(BJ)": [7.7, 9.6, 10.8], "ωB97M-V": [7.0, 9.1, 10.4], "spread": [4.2, 3.5, 2.8]}}}, "other_reactions": [{"equation": "O–H* + LaCp₃ → O–La(C₅H₅)₂* + CpH", "r²SCAN+rVV10": {"reaction_energy_with_the_by_product_in_the_gas_eV": 0.67}}]}}, "precursor_on_a_layer_with_one_molecule_missing": {"TiN(100)": "It wasn't calculated, since this layer isn't shown to stay at any of these temperatures, by any of the methods.", "SiO₂": {"note": "These take the layer as given, though r²SCAN+rVV10 doesn't show it to stay at 350 °C.", "cell": "1.45 nm², with 137 atoms in the slab and its layer, 1×1 k-points and a cutoff of 540 eV", "whole_molecule": {"held_by": "no bond or hydrogen bond, going by distances", "shortest_distances_Å": {"its La to the face's O": 3.18}, "height_of_its_La_above_the_undisturbed_layer's_highest_heavy_atom_Å": 0.6, "bader_charge_of_the_bound_molecule_e": 0.02, "binding_energy_eV": {"r²SCAN+rVV10": -1.02, "rev-vdW-DF2": -0.84, "optB88-vdW": -1.28, "HSE06-D3(BJ)": -1.04, "ωB97M-V": -1.2, "spread": "0.44 eV (43%)"}, "vibrations": "estimated", "desorption": {"log10_prefactor_per_second_at_250_C": 17.6, "log10_rate_constant_per_second": {"r²SCAN+rVV10": [6.8, 8.9, 10.2], "rev-vdW-DF2": [8.9, 10.6, 11.7], "optB88-vdW": [3.6, 6.3, 8.1], "HSE06-D3(BJ)": [6.5, 8.7, 10.1], "ωB97M-V": [4.5, 7.0, 8.7], "spread": [5.3, 4.3, 3.6]}}}, "fastest_reaction_by_r²SCAN+rVV10_at_250_C": {"equation": "O–H* + LaCp₃ → O–La(C₅H₅)₂* + CpH", "sort": "exchange of its C₅H₅ with the face's O–H", "lengths_at_its_top_Å": {"O–H, parting": 1.27, "H–C, forming": 1.35, "La–O, forming": 2.58}, "reaction_energy_with_the_by_product_in_the_gas_eV": {"r²SCAN+rVV10": -0.32, "rev-vdW-DF2": -0.33, "optB88-vdW": -0.68, "HSE06-D3(BJ)": -0.47, "ωB97M-V": -0.46, "spread": "0.36 eV (113%)"}, "desorption_barrier_of_the_by_product_eV": {"r²SCAN+rVV10": 0.34, "rev-vdW-DF2": 0.19, "optB88-vdW": 0.4, "HSE06-D3(BJ)": 0.21, "ωB97M-V": 0.46, "spread": "0.27 eV (79%)"}, "vibrations": "calculated and estimated", "log10_prefactor_per_second_at_250_C": 11.5}, "other_reactions": [{"equation": "O–[C₃H₉Si]* + LaCp₃ → O–La(C₅H₅)₂* + [C₃H₉Si]C₅H₅, where the inhibitor's group is in square brackets", "r²SCAN+rVV10": {"reaction_energy_with_the_by_product_in_the_gas_eV": 0.61}}]}}, "comparison": {"about": "These are calculated steps on ideal slabs, and no forecast of whether or where a film grows, even where the methods agree. A rule that we built on such steps called 22 of 50 published cases of selective deposition rightly (44%), where always saying “no selectivity” gets 25. What follows comes from the same states as the rates above. The precursor's uptake is how often an empty site gains it for at least a second. Where the bound molecule stays that long, every collision is assumed to count, less any that a calculated saddle before that state turns back. Otherwise it's the collisions times the chance of its likeliest reaction that leaves its central atom there. It has a range where a product can fall back or carry that atom off, or where the whole molecule, if it ignored its neighbours, would fill most sites but leaves within a second, as the further step that uses that state up takes a second or no time. Where r²SCAN+rVV10 has a by-product leave within that second, its calculated exit is the further step, and gives no range. By our own criterion the inhibitor stays where a lone molecule takes the layer's form within 100 s at 100 Pa, and then can't return to the gas within a second. A form that loses an H to a metal, or an acidic one to a bare metallic nitride's N or a metal's adsorbed O (whose hop to the metal is assumed), stays instead unless it's over 0.2 eV uphill in free energy, with that H adsorbed or gone as H₂ at 0.1 Pa, and always where we lack the H's energy. The layer is then taken to be complete, unless heat removes one of its molecules, or takes one over the top of a scission on a metal (other than a β hydrogen's), within a second, which may only thin it, and the precursor then has no rate. Nor has it where a form that wouldn't last crosses such a top, or loses one of two fragments other than H, sooner than it returns to the gas. Otherwise, where no form stays the surface is taken to be clean, though a few molecules may still break there, and where only another form does, whose layer wasn't calculated, the precursor has no rate. A layer is full by our own cut-off on what a further molecule gains, and a missing molecule's site is as it was before the inhibitor came. Further bonds, cross-links and reactions of a molecule's leftover ligands are left out, and only a few sorts of loss were searched. A form that has given off a by-product is assumed not to return, though on a hydroxylated oxide it might, by taking a neighbouring OH's proton.", "the_inhibitor's_fate": {"TiN(100)": {"r²SCAN+rVV10": ["reacts too slowly to stay", "reacts too slowly to stay", "reacts too slowly to stay"], "rev-vdW-DF2": ["reacts too slowly to stay", "reacts too slowly to stay", "reacts too slowly to stay"], "optB88-vdW": ["reacts too slowly to stay", "reacts too slowly to stay", "reacts too slowly to stay"]}, "SiO₂": {"r²SCAN+rVV10": ["stays", "stays", "is thinned by heat"], "rev-vdW-DF2": ["stays", "stays", "is thinned by heat"], "optB88-vdW": ["stays", "stays", "is thinned by heat"], "HSE06-D3(BJ)": ["stays", "stays", "is thinned by heat"], "ωB97M-V": ["stays", "stays", "is thinned by heat"]}}, "log10_of_the_precursor's_uptake_on_TiN(100)_over_that_on_SiO₂": {"without the inhibitor": {"r²SCAN+rVV10": ["-2.3 to 0.0", "-2.8 to 0.0", "-3.1 to 0.0"], "rev-vdW-DF2": ["-6.3 to 0.0", "-6.0 to -0.1", "-5.7 to -0.3"], "optB88-vdW": ["-2.8 to 0.0", "-3.2 to 0.0", "-3.4 to 0.0"], "spread": [4.0, 3.2, 2.6]}}, "at_250_C": {"the inhibitor": "By r²SCAN+rVV10, on TiN(100) the inhibitor reacts too slowly to stay, and on SiO₂ it stays. On TiN(100) the inhibitor would react in about 10^4.5 s, so a longer dose or a slightly lower barrier would leave some of it. On SiO₂ the inhibitor's own barrier is rough, as its top is no saddle. On SiO₂ heat removes a better-held molecule of the layer in very roughly 10^1 s (C₃H₉OSi* + H* → C₃H₁₀OSi, +2.2 eV), but that uses up the acidic H, and so only thins it. What that leaves can differ from the calculated gap. On SiO₂ one more molecule would still lower the free energy, by about 0.5 eV. On SiO₂ our full layer is denser than most measured trimethylsilyl layers on silica, so a real one may block far less.", "without the inhibitor": "By r²SCAN+rVV10, on TiN(100) the precursor is taken up by reacting (LaCp₃ → C₁₅H₁₄La* + H*, by C–H scission, on the face's metal atoms), at about 10^1 s⁻¹, or at about 10^4 s⁻¹ if the product of another path (LaCp₃ → La(C₅H₅)₂* + C₅H₅*), which can fall back, is used up at once. On TiN(100) that holds only if the H that it loses doesn't return. On SiO₂ the precursor is taken up by reacting (O–H* + LaCp₃ → O–La(C₅H₅)₂* + CpH), at about 10^4 s⁻¹. Its calculated uptake is left undecided between the two by all 3 methods. It's over 1 s⁻¹ on both by r²SCAN+rVV10 and optB88-vdW."}}, "run_times": {"about": "Measured hours of all the calculations that this pair draws on, most of which other records share. A card is a GPU.", "programs": ["dft", "dft", "PET-MAD-S 1.6.0", "simple-dftd3 1.7"], "r²SCAN+rVV10": {"core_hours": 1504.67}, "rev-vdW-DF2": {"core_hours": 93.34}, "optB88-vdW": {"core_hours": 146.78}, "HSE06-D3(BJ)": {"core_hours": 34.18, "card_hours": 0.13}, "ωB97M-V": {"core_hours": 87.93, "card_hours": 0.24}, "searches, and other runs": {"core_hours": 478.29, "card_hours": 0.18}}}